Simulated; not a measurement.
{"formula": "YNiO3", "space_group": "Pnma", "property": "thermal expansion", "method": {"name": "harmonic phonons by finite displacements in r²SCAN+U", "program": "Our DFT code for the forces and phonopy 4.13 for the interpolation, with our own scripts for the force constants and sums", "known_error": "In our tests of r²SCAN, 11 of 136 crystals with a measured structure had an imaginary mode, and in 7 crystals whose lowest mode was at 20i to 73i cm⁻¹, VASP's lay within 9 cm⁻¹ of it."}, "notes": ["The electrons are smeared by 0.15 eV, which weakens any anomaly that comes from the Fermi surface.", "r²SCAN can invent an imaginary mode in a magnetic metal: in our test it gave a stable ferromagnet (hcp Co) a large one, in two programs.", "The k-points can move a metal's low modes far: in our tests a denser mesh raised one by half in one metal, and made a large imaginary one real in another.", "The spectrum is that of this magnetic state, and weak moments that the real metal lacks could hide an instability.", "The remaining notes are on the crystal's structure and ground state.", "r²SCAN+U can choose the wrong magnetic order, or give one to a crystal that really has none."], "caution": "Some of these results are doubtful; see the notes after them.", "values": {"mean_linear_expansion_at_300_K_1e-6_per_K": null}, "structure": {"cell": {"a": 5.532, "b": 7.405, "c": 5.182}, "sites": [["Y", "4c", 0.0742, 0.25, 0.4807], ["Ni", "4a", 0, 0, 0], ["O", "4c", 0.4717, 0.25, 0.5997], ["O", "8d", 0.1953, 0.5501, 0.6966]], "relaxed_in": "r²SCAN+U (U = 2.4 eV on Ni)", "starting_structure": "a calculated one from the Materials Project"}, "ground_state": {"method": "r²SCAN+U", "program": "our DFT code", "energy_above_hull_meV_per_atom": 0, "magnetic_order": "ferromagnetic"}, "notes_on_the_results": {"notes": ["No expansion was calculated, since the quasi-harmonic approximation needs every phonon to be real.", "The imaginary modes weren't calculated again with more k-points, although too few can make one where the bands are steep.", "There are imaginary modes at 1 of the 8 wavevectors that were calculated. The lowest calculated mode is 236i cm⁻¹ at Γ. It has 100% of its kinetic energy on O. O moves furthest. So the crystal, as calculated, would distort at 0 K, unless zero-point motion prevents it. Heat can make such a structure stable, which harmonic phonons can't show.", "The remaining notes are on the crystal's structure and ground state.", "The crystal comes out as a metal with its U, which suits insulators: a U favours moments, and an order of charges or orbitals that would open a gap can be missed."]}, "run_times": {"this_property": ["Our DFT code, r²SCAN+U single point, 81 runs (spin-polarised): from 23 s (20 atoms, 192 k-points) to 2.9 min (40 atoms, 96 k-points) on 16 vCPUs (AMD EPYC), summing to 2.2 h.", "phonopy, phonon spectrum and thermal properties from given force constants (20 atoms): 2 s on 4 vCPUs (AMD EPYC).", "phonopy, phonon density of states from given force constants (20 atoms): 2 s on 4 vCPUs (AMD EPYC).", "Together these used 35 vCPU-hours."]}}